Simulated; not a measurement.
{"formula": "AgMgP2O7", "space_group": "C2", "property": "relaxed structure and formation energy", "method": {"name": "r²SCAN", "program": "dft", "known_error": "On oxides and halides in our tests, it missed measured formation enthalpies by 0.07 eV per atom and volumes by 1% on average. Its competing phases and elements may have used any of our builds. Put on one zero, their energies agreed within 0.13 meV per atom in nine of ten, but about one magnetic run in fifty ended in another state."}, "notes": ["A learned potential took the relaxation's first steps, and DFT finished it. No distortion of lower symmetry was looked for, except any that an order of spins or orbitals brings, so the crystal may be unstable against one.", "The hull is built from a list of measured and predicted phases of these elements, in the same method. Most of those were relaxed by a learned potential and then loosely by DFT, which in a few left the potential's cell as it was.", "In our tests the cohesive energies of 22 transition metals missed by 0.4 eV per atom on average, and a compound carries its elements' errors in proportion.", "A label such as O1 counts that element's sites, in the structure's order.", "The formation energy is relative to fcc Ag, hcp Mg, black P (measured enthalpies usually start from red P or else from white P, which lies higher) and O₂ molecules.", "Our list of phases has no other structure of this formula, so none was compared.", "Its gap is called direct or indirect in the zone of the magnetic cell, which is twice as large as the crystal's primitive cell and folds its bands.", "r²SCAN can choose the wrong magnetic order, or give one to a crystal that really has none."], "caution": "Some of these results are doubtful; see the notes after them.", "structure": {"cell": {"a": 6.718, "b": 8.455, "c": 4.556, "beta": 104.14}, "sites": [["Ag", "2a", 0, 0, 0], ["Mg", "2a", 0, 0.6193, 0], ["P", "4c", 0.2033, 0.2958, 0.4123], ["O", "2b", 0, 0.2341, 0.5], ["O", "4c", 0.1323, 0.8003, 0.2883], ["O", "4c", 0.1698, 0.4532, 0.2589], ["O", "4c", 0.2457, 0.1609, 0.2095]], "relaxed_in": "r²SCAN", "before_relaxation": {"source": "a guess, made by putting other elements into another crystal's structure, and relaxing or resizing it with learned potentials", "space_group": "C2", "cell": {"a": 6.717, "b": 8.452, "c": 4.572, "beta": 104.15}, "sites": [["Ag", "2a", 0, 0, 0], ["Mg", "2a", 0, 0.6169, 0], ["P", "4c", 0.2043, 0.2941, 0.4131], ["O", "2b", 0, 0.2338, 0.5], ["O", "4c", 0.131, 0.7984, 0.2888], ["O", "4c", 0.1717, 0.4506, 0.2562], ["O", "4c", 0.247, 0.1569, 0.2155]]}}, "values": {"formation_energy_eV_per_atom": -2.178, "energy_above_hull_meV_per_atom": 1, "cohesive_energy_eV_per_atom": 5.02, "band_gap_eV": 0.83, "gap_is_direct": false, "least_direct_gap_eV": 0.92, "density_g_per_cm3": 4.05, "volume_Å3_per_atom": 11.41, "magnetic_order": "antiferromagnetic", "kind_of_order_is_decided_in_this_method": true, "net_moment_μB_per_formula_unit": 0.0, "dimensions_of_bonding": 3, "is_polar": true, "nearest_neighbours_Å": {"P–O": 1.49, "Mg–O": 2.0, "Ag–O": 2.17}, "neighbours": {"Ag": "6 O (2 at 2.17, 2 at 2.19 and 2 at 2.78 Å) [2 more O at 3.02 Å]", "Mg": "6 O (2 at 2.00, 2 at 2.07 and 2 at 2.18 Å) [MgO₆ octahedron, angles 82 to 104°]", "P": "4 O at 1.49 to 1.60 Å", "O1": "2 P at 1.60 Å (142° apart)", "O2 and O4": "1 P at 1.53 to 1.54 Å, 1 Mg at 2.07 to 2.18 Å and 1 Ag at 2.17 to 2.19 Å", "O3": "1 P at 1.49 Å, 1 Mg at 2.00 Å and 1 Ag at 2.78 Å"}, "shortest_distances_of_other_pairs_Å": {"Ag–Mg": 3.22}, "lowest_mixture_of_other_formulas": [{"formula": "MgP2O6", "space_group": "C2/c", "share_of_atoms": 0.409, "formation_energy_eV_per_atom": -2.593, "structure_is_from": "the Materials Project"}, {"formula": "Ag2PO4", "space_group": "Fddd", "share_of_atoms": 0.318, "formation_energy_eV_per_atom": -1.335, "structure_is_by_analogy": true}, {"formula": "Mg2P2O7", "space_group": "P2_1/c", "share_of_atoms": 0.25, "formation_energy_eV_per_atom": -2.772, "structure_is_from": "the Materials Project"}, {"formula": "O2", "space_group": "C2/m", "share_of_atoms": 0.023, "formation_energy_eV_per_atom": -0.028, "structure_is_from": "the Materials Project"}], "energy_above_that_mixture_meV_per_atom": 1}, "notes_on_the_results": {"notes": ["Through its 6 O, Ag shares edges with 3 Mg, and corners with 6 P. Through its 6 O, Mg shares edges with 3 Ag, and corners with 6 P. Through its 4 O, P shares corners with 3 Ag, 3 Mg and 1 P (P–O–P 142°).", "The relaxed crystal is itself among the listed phases, one built by analogy with a form of MgNiP₂O₇.", "Without a U, the gap in r²SCAN of a compound with moments on an open d shell can be several times too narrow."]}, "run_times": {"relaxation_and_ground_state": ["The learned potential PET-MAD, first guess at the structure, which DFT may not use (11 atoms): 14 s on 4 vCPUs (AMD EPYC).", "r²SCAN single point, 6 runs (11 atoms): from 14 s (160 k-points, light settings) to 25 s (192 k-points, spin-polarised, light settings) on 4 vCPUs (AMD EPYC), summing to 2.0 min.", "r²SCAN single point, 9 runs (spin-polarised): from 10 s (22 atoms, 96 k-points, light settings) to 18 s (22 atoms, 180 k-points) on 16 vCPUs (AMD EPYC), summing to 2.1 min.", "r²SCAN relaxation (11 atoms, 160 k-points, spin-polarised, 6 steps): 16 s on 16 vCPUs (AMD EPYC).", "r²SCAN single point with band energies, 2 runs (22 atoms, 180 k-points, spin-polarised): 31 s (bands at 42 k-points) and 58 s (bands at 170 k-points) on 16 vCPUs (AMD EPYC).", "Together these used 70 vCPU-minutes."]}}